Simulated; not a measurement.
{"formula": "ScAgGe", "space_group": "P-62m", "property": "Raman spectrum", "method": {"name": "harmonic modes at Γ, from force constants by perturbation theory in r²SCAN", "program": "The DFT code, with our own scripts for the modes and their symmetries", "known_error": "In our tests on 8 metals, half of 23 measured Raman lines were met within 2.1%, but three were 13 to 15% off."}, "notes": ["Only a few kinds of bond are examined in naming a mode's motion, so it may also stretch others.", "The lines' areas aren't calculated.", "The k-points can move a metal's low modes far: in our tests a denser mesh raised one by half in one metal, and made a large imaginary one real in another."], "caution": "Some of these results are doubtful; see the notes after them.", "structure": {"cell": {"a": 6.886, "c": 4.027}, "sites": [["Sc", "3f", 0.4163, 0, 0], ["Ag", "3g", 0.746, 0, 0.5], ["Ge", "1a", 0, 0, 0], ["Ge", "2d", "1/3", "2/3", 0.5]], "relaxed_in": "r²SCAN", "starting_structure": "a calculated one from the Materials Project"}, "values": {"lines_allowed_by_symmetry": 10, "strongest_line_cm-1": null, "strongest_line_percent_of_area": null, "strongest_line_efficiency_1e-9_per_cm_per_sr": null, "total_efficiency_1e-9_per_cm_per_sr": null, "lines": [{"frequency_cm-1": 89, "symmetry": "E′", "kinetic_energy_and_motion": "Ag 75%, Ge 25%"}, {"frequency_cm-1": 91, "symmetry": "E″", "kinetic_energy_and_motion": "Ag 99%"}, {"frequency_cm-1": 137, "symmetry": "A1′", "kinetic_energy_and_motion": "Ag 72%, Sc 28%"}, {"frequency_cm-1": 152, "symmetry": "E′", "kinetic_energy_and_motion": "Sc 47%, Ge 38%"}, {"frequency_cm-1": 158, "symmetry": "E′", "kinetic_energy_and_motion": "Ge 45%, Ag 31%, Sc 24%; stretches Ag–Ge"}, {"frequency_cm-1": 182, "symmetry": "E″", "kinetic_energy_and_motion": "Sc 99%"}, {"frequency_cm-1": 182, "symmetry": "A1′", "kinetic_energy_and_motion": "Sc 72%, Ag 28%"}, {"frequency_cm-1": 198, "symmetry": "E′", "kinetic_energy_and_motion": "Sc 47%, Ge 45%; stretches Ag–Ge"}, {"frequency_cm-1": 215, "symmetry": "E′", "kinetic_energy_and_motion": "Ge 77%, Ag 17%; stretches Ag–Ge"}, {"frequency_cm-1": 224, "symmetry": "E′", "kinetic_energy_and_motion": "Sc 54%, Ge 38%"}], "optical_modes_by_where_symmetry_allows_them": {"Raman": "2A1′ + 2E″", "infrared": "3A2″", "Raman and infrared": "6E′", "neither Raman nor infrared": "A1″ + 2A2′"}}, "ground_state": {"method": "r²SCAN", "program": "dft", "energy_above_hull_meV_per_atom": 0, "magnetic_order": "none"}, "notes_on_the_results": {"notes": ["In r²SCAN the crystal has no gap, so any laser would be in resonance.", "A separate calculation of its harmonic spectrum, by frozen waves, found no imaginary mode at its own wavevectors."]}, "run_times": {"this_property": ["r²SCAN DFPT Γ-point phonons with their ground state (9 atoms, 588 k-points): 12 min on 16 vCPUs (AMD EPYC)."]}}